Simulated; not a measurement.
{"formula": "Ag3F8", "space_group": "P2_1/c", "property": "orbital make-up of the electronic states", "method": {"name": "r²SCAN, with Löwdin's projections of the states", "program": "our DFT code", "known_error": "In our tests on 61 crystals, our DFT code and VASP agreed within 0.05 eV on a centre and 1 point on a share nine times in ten, but another choice of orbitals often changes a share by 10 to 60% of itself, and typically moves a centre by 0.1 eV, or by 0.3 for an early metal's d and 0.7 for a metal's p."}, "notes": ["Our DFT code projects the states on free atoms' orbitals, made orthogonal by Löwdin's method, and our own script averages over energy, so counts and shares are approximate.", "A shell's centre is the mean energy of the middle 80% of its filled states, over all its element's atoms, and its marks are the means around their 10% and 90% points. Its count includes its share of the bonds, so a formally empty shell has one too.", "What a shell has below the lowest energy that is counted, as in the 2s bands of N, O and F, is left out, so its count can be short.", "Energies are from the valence-band top, and states are counted down to −12 eV. A shell may have gaps between its marks, so its centre is a mean and needn't be a level. Weight in a distant band can pull a mark far out, and the centre too.", "The shares of the highest filled and the lowest empty state are means over any states that are degenerate with them. Those within 0.3 eV can differ, since a flatter band nearby can outweigh that state.", "The rest of the states lies in shells that aren't named, such as most elements' outer s, or in no orbital, as between the atoms. Most metals' empty p shells aren't projected on, so their neighbours' counts and shares take in part of that weight.", "The remaining notes are on the crystal's structure and ground state.", "r²SCAN can choose the wrong magnetic order, or give one to a crystal that really has none."], "caution": "The crystal's structure or ground state is in some doubt; see the notes after the results.", "structure": {"cell": {"a": 4.951, "b": 11.155, "c": 6.96, "beta": 128.99}, "sites": [["Ag", "2a", 0, 0, 0], ["Ag", "4e", 0.2505, 0.1855, 0.5218], ["F", "4e", 0.0523, 0.7183, 0.7696], ["F", "4e", 0.0894, 0.0347, 0.3374], ["F", "4e", 0.4171, 0.1679, 0.2079], ["F", "4e", 0.4622, 0.5928, 0.6711]], "relaxed_in": "r²SCAN", "starting_structure": "a measured one from the Crystallography Open Database"}, "values": {"filled_shells": {"Ag 4d": {"electrons_per_atom": 9.0, "centre_eV": -2.97, "lower_mark_eV": -5.7, "upper_mark_eV": -0.8}, "F 2p": {"electrons_per_atom": 5.6, "centre_eV": -2.8, "lower_mark_eV": -5.4, "upper_mark_eV": -0.9}}, "shares_within_0.3_eV_of_the_valence_band_top_percent": {"Ag 4d": 50, "F 2p": 48, "the rest": 2}, "shares_within_0.3_eV_of_the_conduction_band_bottom_percent": {"Ag 4d": 55, "F 2p": 41, "the rest": 3}, "shares_of_the_highest_filled_state_percent": {"Ag 4d": 52, "F 2p": 46, "the rest": 2}, "shares_of_the_lowest_empty_state_percent": {"Ag 4d": 55, "F 2p": 42, "the rest": 3}}, "ground_state": {"method": "r²SCAN", "program": "our DFT code", "energy_above_hull_meV_per_atom": 0, "magnetic_order": "antiferromagnetic", "kind_of_order_is_decided_in_this_method": false}, "notes_on_the_results": {"notes": ["The remaining notes are on the crystal's structure and ground state.", "The magnetic order is undecided, since the lowest states are too close to rank with confidence.", "The gap depends on the order: in r²SCAN and on the same k-points, another state, with a net moment of 1.0 μB per formula unit, has a gap that is 0.11 eV narrower.", "Without a U, the gap in r²SCAN of a compound with moments on an open d shell can be several times too narrow."]}, "run_times": {"this_property": ["Our DFT code, r²SCAN single point with density of states (44 atoms, 54 k-points, 275-point k-mesh for the density of states, spin-polarised): 6.9 min on 16 vCPUs (AMD EPYC)."]}}